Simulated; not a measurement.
{"formula": "CaSi2O5", "space_group": "C2/c", "property": "relaxed structure and ground state", "method": {"name": "revPBE+D3", "program": "dft", "in_general": "The crystal is relaxed with density functional theory in a plane-wave PAW code, using revPBE+D3, with spin. That is revPBE, a GGA functional, with the D3(BJ) correction for dispersion forces. DFT starts from a learned potential's guess (PET-MAD or PET-OMat) where that lies near the starting structure, and from the starting structure too where the guess goes far. A few collinear magnetic orders are tried wherever a moment survives, and the relaxation keeps the starting symmetry unless such an order lowers it. All this is at 0 K, for perfectly ordered crystals, without zero-point energy, spin–orbit coupling or a Hubbard U."}, "values": {"volume_Å3_per_atom": 10.1, "density_g_per_cm3": 3.62, "formation_energy_eV_per_atom": -2.876, "band_gap_eV": 5.14, "least_direct_gap_eV": 5.32, "magnetic_order": "none"}, "structure": {"cell": {"a": 6.35, "b": 8.423, "c": 6.567, "beta": 113.05}, "sites": [["Ca", "4e", 0, 0.3301, 0.25], ["Si", "4a", 0, 0, 0], ["Si", "4e", 0, 0.686, 0.25], ["O", "4e", 0, 0.0609, 0.25], ["O", "8f", 0.0986, 0.2002, 0.604], ["O", "8f", 0.1964, 0.433, 0.917]], "relaxed_in": "revPBE+D3", "starting_structure": "a guess that was made from an entry of the Crystallography Open Database, and that a learned potential may have relaxed", "before_relaxation": {"space_group": "C2/c", "cell": {"a": 6.407, "b": 8.484, "c": 6.623, "beta": 113.15}, "sites": [["Ca", "4e", 0, 0.3291, 0.25], ["Si", "4a", 0, 0, 0], ["Si", "4e", 0, 0.686, 0.25], ["O", "4e", 0, 0.0596, 0.25], ["O", "8f", 0.0958, 0.2003, 0.6029], ["O", "8f", 0.1967, 0.4331, 0.9132]]}}, "notes_on_the_results": {"notes": ["Relaxed CaSi₂O₅: space group C2/c, 16 atoms in the primitive cell, 10.10 Å³ per atom, 3.62 g/cm³", "Neighbours: Ca has 9 O (7 at 2.27 to 2.42 and 2 at 3.04 Å) and 1 Si at 3.00 Å [2 more O at 3.39 Å]. Si1 has 6 O (2 at 1.72, 2 at 1.83 and 2 at 1.87 Å) [SiO₆ octahedron]. Si2 has 4 O at 1.64 Å [SiO₄ tetrahedron, angles 105 to 113°]. O1 has 2 Si at 1.72 Å (145° apart) and 1 Ca at 2.27 Å. O2 has 2 Si at 1.64 and 1.83 Å (127° apart) and 2 Ca at 2.36 and 2.42 Å. O3 has 2 Si at 1.64 and 1.87 Å (144° apart) and 2 Ca at 2.38 and 3.04 Å. The shortest Si–Si distance is 3.11 Å and Ca–Ca 3.81 Å.", "Formation energy: −2.876 eV per atom, from fcc Ca (space group Fm-3m), Si (space group Fd-3m) and O₂ molecules.", "Magnetism: no moments survive from a start with parallel spins.", "Band gap (revPBE+D3): 5.14 eV, indirect, from a point near k = (0.41, 0.03, −0.22) to Γ. The least direct gap is 5.32 eV, at Γ. Here k is in the reciprocal axes of the conventional cell."]}, "run_times": {"this_calculation": ["The learned potential PET-MAD, first guess at the structure, which DFT may not use (16 atoms): 13 s on 4 vCPUs (AMD EPYC).", "revPBE+D3 single point, 2 runs (16 atoms): 16 s (63 k-points, spin-polarised) and 25 s (294 k-points) on 4 vCPUs (AMD EPYC).", "revPBE+D3 relaxation (16 atoms, 63 k-points, 7 steps): 17 s on 4 vCPUs (AMD EPYC).", "revPBE+D3 single point with band energies, 3 runs (16 atoms, 63 k-points): from 9 s (bands at 28 k-points) to 23 s (bands at 115 k-points) on 4 vCPUs (AMD EPYC), summing to 41 s.", "s-dftd3, D3 dispersion energies at several volumes (16 atoms): 1 s on 4 vCPUs (AMD EPYC).", "Together these used 7.5 vCPU-minutes."]}}